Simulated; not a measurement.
{"formula": "RhPO4", "space_group": "Imma", "property": "Bader charges", "method": {"name": "r²SCAN, with Bader's analysis of the density", "program": "our DFT code", "known_error": "In our tests on over 100 crystals, our DFT code's and VASP's mean charges of an element differed by 0.01 e in the median, and by about 0.3 e at most, in perchlorates, where our DFT code's match a calculation with all the electrons."}, "notes": ["Sites are numbered by element in the order of the structure's list, and are given only where an element's atoms differ by 0.05 e or more.", "A Bader charge is not an oxidation state: in a salt it's usually smaller, and in an alloy it also counts how the atoms share the space.", "Our own script averages the atoms' charges, and gives any maximum of the density on a bond between two like atoms of a non-metal or metalloid to those atoms.", "The remaining notes are on the crystal's structure and ground state.", "In our tests on compounds of Rh, Ir, Pd, Pt or Au with oxygen or a halogen, the gap in r²SCAN was typically 30 to 50% narrower than HSE06's, which may itself be too wide."], "structure": {"cell": {"a": 10.419, "b": 13.165, "c": 6.413}, "sites": [["Rh", "4a", 0, 0, 0], ["Rh", "8g", 0.25, 0.1314, 0.25], ["P", "4e", 0, 0.25, 0.0808], ["P", "8g", 0.25, 0.5758, 0.25], ["O", "8h", 0, 0.1535, 0.9522], ["O", "8i", 0.1223, 0.25, 0.2267], ["O", "16j", 0.1373, 0.0069, 0.2223], ["O", "16j", 0.2243, 0.1386, 0.5604]], "relaxed_in": "r²SCAN", "starting_structure": "a calculated one from the Materials Project"}, "values": {"mean_charges_e": {"Rh": 1.52, "P": 3.85, "O": -1.34}, "charges_of_unlike_sites_e": {"O1": -1.41, "O2": -1.31, "O3": -1.27, "O4": -1.4}, "mean_basin_volumes_Å3": {"Rh": 11.9, "P": 2.9, "O": 13.7}}, "ground_state": {"method": "r²SCAN", "program": "our DFT code", "energy_above_hull_meV_per_atom": 0, "magnetic_order": "none"}, "notes_on_the_results": {"notes": ["The basins leave out 5% of the cell, where the density is under 0.001 electrons per bohr³."]}, "run_times": {"this_property": ["Our DFT code, r²SCAN single point with Bader charges (36 atoms, 96 k-points): 29 s on 16 vCPUs (AMD EPYC)."]}}